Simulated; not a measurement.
{"formula": "LaSc2Ni9", "space_group": "P6_3/mmc", "property": "electric field gradients and quadrupole couplings", "method": {"name": "r²SCAN", "program": "our DFT code", "known_error": "In our tests on 74 crystals, none a known magnet or with a U, 83 quadrupole couplings lay typically 10% from the measured ones, but small ones can be far off, and in four salts with nearly degenerate d orbitals Fe's Mössbauer splittings were mostly 1.6 to 3 times too large."}, "notes": ["The gradients are for atoms at rest. Vzz is the tensor's principal value of largest size. A coupling is the size of eQVzz/h, for the isotope's tabulated quadrupole moment Q (Stone, IAEA, INDC(NDS)-0833, 2021). A site's number counts its element's sites in the structure's order.", "The gradient at Ni1, Ni2, Ni3 and Ni4 is less sure than the known error says. In our repeats of gradients over 0.3 × 10²¹ V/m² that passed our other checks, our DFT code's and VASP's sizes differed by over a quarter at 17 of 48 sites of Ni and 12 of 44 of Ir, against 4% of all others.", "The gradients are those of the magnetic state, whose order, uneven filling of the orbitals or slight distortion can give a site a gradient or an asymmetry that the structure's symmetry forbids. Where it makes a site's atoms differ, the largest is given. An NQR line leaves out the hyperfine field of that order, which would split it."], "caution": "Some of these results are doubtful; see the notes after them.", "structure": {"cell": {"a": 4.884, "c": 15.803}, "sites": [["La", "2c", "1/3", "2/3", 0.25], ["Sc", "4f", "1/3", "2/3", 0.0365], ["Ni", "2a", 0, 0, 0], ["Ni", "2b", 0, 0, 0.25], ["Ni", "2d", "1/3", "2/3", 0.75], ["Ni", "12k", 0.1683, 0.3366, 0.621]], "relaxed_in": "r²SCAN", "starting_structure": "a calculated one from the Alexandria database"}, "values": {"sites": {"La": {"Vzz_1e21_V_per_m2": 4.4, "asymmetry": 0.0, "isotope": "139La", "quadrupole_coupling_size_MHz": 21.9, "highest_NQR_line_MHz": 4.69}, "Sc": {"Vzz_1e21_V_per_m2": 0.75, "asymmetry": 0.0, "Vzz_axis": "along c", "isotope": "45Sc", "quadrupole_coupling_size_MHz": 4.0, "highest_NQR_line_MHz": 0.856}, "Ni1": {"Vzz_1e21_V_per_m2": -0.74, "asymmetry": 0.0, "isotope": "61Ni", "quadrupole_coupling_size_MHz": 2.9, "highest_NQR_line_MHz": 1.45}, "Ni2": {"Vzz_1e21_V_per_m2": -1.76, "asymmetry": 0.0, "isotope": "61Ni", "quadrupole_coupling_size_MHz": 6.89, "highest_NQR_line_MHz": 3.44}, "Ni3": {"Vzz_1e21_V_per_m2": -3.72, "asymmetry": 0.0, "isotope": "61Ni", "quadrupole_coupling_size_MHz": 14.6, "highest_NQR_line_MHz": 7.3}, "Ni4": {"Vzz_1e21_V_per_m2": -3.42, "asymmetry": 0.63, "isotope": "61Ni", "quadrupole_coupling_size_MHz": 13.4, "highest_NQR_line_MHz": 7.13}}}, "ground_state": {"method": "r²SCAN", "program": "our DFT code", "energy_above_hull_meV_per_atom": 0, "magnetic_order": "ferromagnetic", "kind_of_order_is_decided_in_this_method": false}, "notes_on_the_results": {"notes": ["At La, Ni1, Ni2, Ni3 and Ni4, a coarser mesh of k-points may change the gradient by up to a quarter, or by 0.04 × 10²¹ V/m² where it is small.", "The remaining notes are on the crystal's structure and ground state.", "The magnetic order is undecided, since the lowest states are too close to rank with confidence. DFT often gives a metal weak moments that the real one lacks, so this one's may not be real."]}, "run_times": {"this_property": ["Our DFT code, r²SCAN single point with electric field gradients, 2 runs (24 atoms, spin-polarised): 1.9 min (400 k-points) and 3.1 min (676 k-points) on 16 vCPUs (Intel Xeon)."]}}